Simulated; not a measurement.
{"formula": "PrMo2SbO9", "space_group": "C2/c", "property": "orbital make-up of the electronic states", "method": {"name": "r²SCAN, with Löwdin's projections of the states", "program": "our DFT code", "known_error": "In our tests on 61 crystals, our DFT code and VASP agreed within 0.05 eV on a centre and 1 point on a share nine times in ten, but another choice of orbitals often changes a share by 10 to 60% of itself, and typically moves a centre by 0.1 eV, or by 0.3 for an early metal's d and 0.7 for a metal's p."}, "notes": ["Our DFT code projects the states on free atoms' orbitals, made orthogonal by Löwdin's method, and our own script averages over energy, so counts and shares are approximate.", "A shell's centre is the mean energy of the middle 80% of its filled states, over all its element's atoms, and its marks are the means around their 10% and 90% points. Its count includes its share of the bonds, so a formally empty shell has one too.", "What a shell has below the lowest energy that is counted, as in the 2s bands of N, O and F, is left out, so its count can be short.", "Energies are from the valence-band top, and states are counted down to −12 eV, or −17 for Sb 5s. A shell may have gaps between its marks, so its centre is a mean and needn't be a level. Weight in a distant band can pull a mark far out, and the centre too.", "The shares of the highest filled and the lowest empty state are means over any states that are degenerate with them. Those within 0.3 eV can differ, since a flatter band nearby can outweigh that state.", "The rest of the states lies in shells that aren't named, such as most elements' outer s, or in no orbital, as between the atoms. Most metals' empty p shells aren't projected on, so their neighbours' counts and shares take in part of that weight.", "The d shell of Pr is wide enough to take in part of the neighbours' states, so its weight in the filled states can be too high.", "These states are calculated without spin–orbit coupling, which would split Sb 5p.", "The remaining notes are on the crystal's structure and ground state.", "Pr is calculated as trivalent, with its 4f electrons held in the core, so their moment and levels are left out. Its PAW file is pslibrary's, regenerated with an added f projector that was set by agreement with VASP.", "Pr's filled 4f level can really lie above the anions' bands, and narrow the gap greatly.", "The gap in r²SCAN is usually too narrow, unless a real 4f level lies inside it.", "The ground state's values with spin–orbit coupling are our DFT code's without it, plus the changes that VASP finds in r²SCAN, since our DFT code can't add it with our PAW files that hold 4f electrons in the core."], "values": {"filled_shells": {"Pr 5d": {"electrons_per_atom": 1.1, "centre_eV": -3.32, "lower_mark_eV": -4.9, "upper_mark_eV": -1.6}, "Mo 4d": {"electrons_per_atom": 3.4, "centre_eV": -4.2, "lower_mark_eV": -5.0, "upper_mark_eV": -3.0}, "Sb 5s": {"electrons_per_atom": 1.5, "centre_eV": -5.65, "lower_mark_eV": -8.6, "upper_mark_eV": -0.3}, "Sb 5p": {"electrons_per_atom": 1.5, "centre_eV": -3.11, "lower_mark_eV": -5.3, "upper_mark_eV": -0.2}, "O 2p": {"electrons_per_atom": 4.8, "centre_eV": -2.54, "lower_mark_eV": -4.7, "upper_mark_eV": -1.0}}, "shares_within_0.3_eV_of_the_valence_band_top_percent": {"O 2p": 53, "Sb 5p": 22, "Sb 5s": 19, "Mo 4d": 2, "Pr 5d": 1, "the rest": 3}, "shares_within_0.3_eV_of_the_conduction_band_bottom_percent": {"Mo 4d": 51, "O 2p": 29, "Pr 5d": 8, "Sb 5p": 6, "the rest": 6}, "shares_of_the_highest_filled_state_percent": {"O 2p": 55, "Sb 5p": 22, "Sb 5s": 18, "Mo 4d": 1, "the rest": 3}, "shares_of_the_lowest_empty_state_percent": {"Mo 4d": 50, "O 2p": 24, "Pr 5d": 10, "Sb 5p": 9, "the rest": 7}}, "structure": {"cell": {"a": 13.16, "b": 14.528, "c": 10.972, "beta": 123.58}, "sites": [["Pr", "4e", 0, 0.1239, 0.25], ["Pr", "4e", 0, 0.6747, 0.25], ["Mo", "8f", 0.155, 0.1053, 0.0282], ["Mo", "8f", 0.248, 0.1869, 0.6978], ["Sb", "8f", 0.1342, 0.4863, 0.5375], ["O", "8f", 0.0181, 0.4436, 0.599], ["O", "8f", 0.0785, 0.0179, 0.9013], ["O", "8f", 0.0869, 0.2108, 0.9437], ["O", "8f", 0.1239, 0.2618, 0.2815], ["O", "8f", 0.1429, 0.086, 0.1786], ["O", "8f", 0.1426, 0.1605, 0.5142], ["O", "8f", 0.1811, 0.2647, 0.7558], ["O", "8f", 0.1905, 0.4084, 0.9276], ["O", "8f", 0.2043, 0.4193, 0.1957]], "relaxed_in": "r²SCAN", "starting_structure": "a calculated one from the Materials Project"}, "ground_state": {"method": "r²SCAN", "program": "our DFT code", "energy_above_hull_meV_per_atom": 0, "magnetic_order_without_4f_moments": "none"}, "run_times": {"this_property": ["Our DFT code, r²SCAN single point with density of states (52 atoms, 3×3×3 k-mesh, 294-point k-mesh for the density of states): 6.9 min on 16 vCPUs (Intel Xeon)."]}}